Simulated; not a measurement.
{"formula": "Cd4Te3Se", "space_group": "P-43m", "property": "point defect", "of": {"defect": "interstitial Te"}, "method": {"name": "HSE06 supercell at one k-point, with the atoms held where r²SCAN+rVV10 left them after a search in PBEsol, and corrected for its size", "program": "VASP 6.6.1, with our DFT code for the band gap and the permittivities, and pydefect 0.10.1 for the correction", "known_error": "This sort of defect wasn't checked systematically, but donors' levels deeper than 0.1 eV were 0.3 eV from measured ones on average, and anion vacancies' 0.5 eV."}, "notes": ["Charges from +4 to −2 were calculated, in a supercell of 48 atoms whose images lie 11.1 Å apart. There, at one mean-value k-point, away from Γ, VASP relaxed 33 defect structures with PBEsol, and then, with r²SCAN+rVV10, the best at each charge that the defect held. A relaxation stops, often at its first step in the second functional, once it is predicted to gain under 4 meV more in the first or 8 meV in the second, and that gain is counted. One that runs out of steps may have up to 50 meV left. The size correction (after Kumagai and Oba) uses a static permittivity of 10.5.", "Each charge's spin was chosen in PBEsol, at a k-point that splits degenerate levels, so a higher one may be the true one. Only its likeliest places were calculated, so a lower one may have been missed. Only the nearest neighbours are listed, so longer bonds may be left out.", "The remaining notes are on the crystal's structure and ground state.", "Without spin–orbit coupling, a narrow gap in r²SCAN+rVV10 of a compound of Sb, Te, Hg or Tl can be too wide as well as too narrow.", "With spin–orbit coupling a gap in r²SCAN+rVV10 is usually too narrow, so it needn't be nearer the real one than the gap without."], "caution": "Some of these results are doubtful; see the notes after them.", "values": {"host_band_gap_eV": 1.44, "stable_charges": [2, 1, 0], "transition_levels": [{"charges": "+2/+1", "above_valence_band_eV": 0.24, "below_conduction_band_eV": 1.2}, {"charges": "+1/0", "above_valence_band_eV": 0.29, "below_conduction_band_eV": 1.16}]}, "structure": {"cell": {"a": 6.414}, "sites": [["Cd", "4e", 0.2409, 0.2409, 0.2409], ["Te", "3c", 0, 0.5, 0.5], ["Se", "1a", 0, 0, 0]], "relaxed_in": "r²SCAN+rVV10", "starting_structure": "an ordered model of a disordered alloy, made by putting other elements into a structure from the Materials Project or the Crystallography Open Database and relaxing it with the learned potential PET-OMat"}, "ground_state": {"method": "r²SCAN+rVV10", "program": "our DFT code", "energy_above_hull_meV_per_atom": 11, "magnetic_order": "none"}, "notes_on_the_results": {"notes": ["VASP then ran HSE06 on four of the defect's structures and on the perfect cell, with the atoms held. Those are the states that were stable in r²SCAN or might become so, and the hybrid hasn't tested any other charge. The valence-band top is the perfect cell's highest level, moved by r²SCAN's step from its k-point to the true top, and the gap of 1.4 eV is HSE06's by our DFT code. These values leave out spin–orbit coupling, which narrows the ground state's gap by 0.23 eV.", "As the Fermi level rises through the gap, the defect's charge goes from +2 to +1, then 0. (+2/+1) lies 0.24 eV above the valence-band top and 1.20 eV below the conduction-band bottom. (+1/0) lies 0.29 eV above the valence-band top and 1.16 eV below the conduction-band bottom. No negative state was found to be stable in the gap.", "Counting from the valence-band top, the study from r²SCAN+rVV10's energies, in the same gap, has (+2/+1) at 0.13 eV; (+1/0) at 0.29 eV.", "At a charge of 0, it has 1 Se at 2.55 Å and 2 Cd at 2.78 to 2.84 Å, and one Se atom has moved 1.5 Å away from it. At a charge of +1, with one unpaired electron and 71% of the atoms' spin on one Te and one Se, it has 1 Se at 2.49 Å and 2 Cd at 2.87 to 2.95 Å, and one Se atom has moved 1.6 Å away from it. At a charge of +2, it has 1 Cd at 2.80 Å and 2 Te at 2.81 Å, and one Cd atom has moved 1.5 Å away from it.", "That near the valence-band top, and at so high a charge, (+2/+1) may not lie in the gap at all, given the error of the correction for the cell's size.", "The charge +1 is stable by only 0.02 eV, which is within this method's error, so it may not be stable at all.", "Another form of this crystal is 3 meV per atom lower, so this one may be unstable to a distortion that this supercell can't hold."]}, "run_times": {"this_property": ["Our DFT code, r²SCAN single point, 2 runs (8 atoms): 7 s (32 k-points) and 11 s (128 k-points) on 4 vCPUs (AMD EPYC).", "Our DFT code, r²SCAN single point with band energies, 3 runs (8 atoms): from 4 s (32 k-points, bands at 2 k-points) to 10 s (5×5×5 k-mesh, bands at 4 k-points) on 4 vCPUs (AMD EPYC), summing to 21 s.", "Our DFT code, HSE06 single point (8 atoms, 54 k-points): 25 s on 16 vCPUs (AMD EPYC).", "Our DFT code, r²SCAN DFPT Γ-point phonons, permittivity and Born charges with their ground state (8 atoms, 5×5×5 k-mesh, 7×7×7 k-mesh for the density and further k-points of its own for the field's response): 68 s on 16 vCPUs (AMD EPYC).", "pydefect, finite-size charge corrections, 34 runs: 2 to 3 s each on 4 vCPUs, summing to 80 s.", "Its runs, timed or not, include those on the perfect crystal, and the semilocal search for the defect's structures."]}}